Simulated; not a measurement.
{"formula": "Ta2C", "space_group": "P-31m", "property": "relaxed structure and formation energy", "method": {"name": "r²SCAN", "program": "our DFT code", "known_error": "On alloys and other crystals with few anions or none in our tests, it missed measured formation enthalpies by 0.05 eV per atom and volumes by 1.5% on average. Its competing phases and elements may have used one too. Put on one zero, their energies agreed within 0.13 meV per atom in nine of ten, but about one magnetic run in fifty ended in another state."}, "notes": ["A learned potential took the relaxation's first steps, and DFT finished it. No distortion of lower symmetry was looked for, except any that an order of spins or orbitals brings, so the crystal may be unstable against one.", "The values with spin–orbit coupling rest on a further run, with no atom moved. All the others leave it out. In our tests on six compounds, our DFT code and VASP differed by 0.01 eV per atom on average in the coupling's effect on the formation energy.", "The hull is built from a list of measured and predicted phases of these elements, in the same method. Most of those were relaxed by a learned potential and then loosely by DFT, which in a few left the potential's cell as it was.", "In our tests the cohesive energies of 22 transition metals missed by 0.4 eV per atom on average, and a compound carries its elements' errors in proportion.", "The states at the Fermi level are averaged over about 0.1 eV.", "A label such as C1 counts that element's sites, in the structure's order.", "The formation energy is relative to bcc Ta and graphite."], "values": {"formation_energy_eV_per_atom": -0.637, "energy_above_hull_meV_per_atom": 61, "cohesive_energy_eV_per_atom": 8.48, "band_gap_eV": 0.0, "states_at_fermi_level_per_eV_per_atom": 0.32, "unenhanced_sommerfeld_coefficient_mJ_per_K2_per_mol_of_atoms": 0.75, "density_g_per_cm3": 15.01, "volume_Å3_per_atom": 13.79, "magnetic_order": "none", "formation_energy_with_spin_orbit_eV_per_atom": -0.648, "band_gap_with_spin_orbit_eV": 0.0, "states_at_fermi_level_with_spin_orbit_per_eV_per_atom": 0.28, "dimensions_of_bonding": 3, "is_polar": false, "nearest_neighbours_Å": {"Ta–C": 2.18}, "neighbours": {"Ta": "3 C (2 at 2.18 and 1 at 2.19 Å) and 12 Ta at 2.99 to 3.16 Å", "C1": "6 Ta at 2.19 Å [CTa₆ octahedron]", "C2": "6 Ta at 2.18 Å [CTa₆ octahedron]"}, "lowest_mixture_of_other_formulas": [{"formula": "Ta3C2", "space_group": "R-3m", "share_of_atoms": 0.833, "formation_energy_eV_per_atom": -0.707, "structure_is_from": "Alexandria"}, {"formula": "Ta", "space_group": "P-42_1m", "share_of_atoms": 0.167, "formation_energy_eV_per_atom": -0.01, "lies_below_the_elements_reference": true, "structure_is_from": "the Materials Project"}], "energy_above_that_mixture_meV_per_atom": -47}, "measured": ["Measured on Ta2C (hexagonal L'3 type, P63/mmc): band gap 0 eV (a metal, no gap).", "Measured on Ta2C (hexagonal): cohesive energy 8.58 eV per atom (atomization energy from thermochemical data at 298 K).", "Measured on Ta2C (phase not stated): density 15.1 g/cm³ (298 K, specific gravity relative to water).", "Measured on Ta2C (Mo2C type, P-3m1): density 14.8 g/cm³ (pycnometer).", "Measured on Ta2C (P-3m1): formation enthalpy -210 kJ/mol (298.15 K).", "Measured on Ta2C (P-3m1): formation enthalpy -51 kcal/mol, or -0.737 eV/atom (298 K).", "Measured on Ta2C (P-3m1): formation enthalpy -0.737 eV/atom (298 K).", "Measured on Ta2C (P-3m1): volume 13.77 Å³/atom (293 K, diffraction)."], "structure": {"cell": {"a": 5.405, "c": 4.906}, "sites": [["Ta", "6k", 0.338, 0, 0.2472], ["C", "1a", 0, 0, 0], ["C", "2d", "1/3", "2/3", 0.5]], "relaxed_in": "r²SCAN", "before_relaxation": {"source": "a calculated one from the Alexandria database", "space_group": "P-31m", "cell": {"a": 5.431, "c": 4.928}, "sites": [["Ta", "6k", 0.3374, 0, 0.2478], ["C", "1a", 0, 0, 0], ["C", "2d", "1/3", "2/3", 0.5]]}}, "notes_on_the_results": {"notes": ["The crystal lies 61 meV per atom above another structure of this formula, a measured one (COD 8101059) in space group P-3m1. That structure has a formation energy of −0.698 eV per atom and 13.8 Å³ per atom, and is listed with 3 atoms in its primitive cell. On its own mesh of k-points, that structure's gap is zero in r²SCAN.", "No lower state came from starting with parallel spins."]}, "run_times": {"relaxation_and_ground_state": ["The learned potential PET-MAD, first guess at the structure, which DFT may not use (9 atoms): 9 s on 4 vCPUs (Intel Xeon).", "Our DFT code, r²SCAN single point, 5 runs (9 atoms): from 6 s (7×7×7 k-mesh, light settings) to 14 s (810 k-points) on 4 vCPUs (AMD EPYC), summing to 47 s.", "Our DFT code, r²SCAN relaxation (9 atoms, 392 k-points, 6 steps): 8 s on 16 vCPUs (AMD EPYC).", "Our DFT code, r²SCAN single point with band energies (9 atoms, 8×8×8 k-mesh, bands at 224 k-points): 9 s on 16 vCPUs (AMD EPYC).", "Our DFT code, r²SCAN single point with density of states (9 atoms, 150 k-points, 1,200-point k-mesh for the density of states): 10 s on 4 vCPUs (AMD EPYC).", "Our DFT code, r²SCAN+SOC single point with density of states (9 atoms, 150 k-points, 1,200-point k-mesh for the density of states): 11 s on 16 vCPUs (AMD EPYC).", "Together these used 12 vCPU-minutes."]}}